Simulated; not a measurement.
{"formula": "LiNbTe3O12", "space_group": "P2", "property": "electric field gradients and quadrupole couplings", "method": {"name": "r²SCAN", "program": "dft", "known_error": "In our tests on 74 crystals, 83 quadrupole couplings of various elements lay typically 10% from the measured ones, and within 25% four times in five, though small ones can be far off."}, "notes": ["The gradients are for atoms at rest. Vzz is the tensor's principal value of largest size. A coupling is the size of eQVzz/h, for the isotope's tabulated quadrupole moment Q (Stone, IAEA, INDC(NDS)-0833, 2021). A site's number counts its element's sites in the structure's order.", "Spin–orbit coupling is left out, which can move the gradients at and beside Te. In our tests it moved some heavy elements' by next to nothing, and Bi's in Bi₂Se₃ by over half.", "The remaining notes are on the crystal's structure and ground state.", "The gap in r²SCAN is typically 20 to 30% too narrow, by our tests."], "caution": "Some of these results are doubtful; see the notes after them.", "values": {"sites": {"Li": {"Vzz_1e21_V_per_m2": -0.172, "asymmetry": 0.49, "isotope": "7Li", "quadrupole_coupling_size_MHz": 0.167, "highest_NQR_line_MHz": 0.087}, "Nb": {"Vzz_1e21_V_per_m2": -1.65, "asymmetry": 0.79, "Vzz_axis": "along b", "isotope": "93Nb", "quadrupole_coupling_size_MHz": 12.7, "highest_NQR_line_MHz": 2.01}, "Te1": {"Vzz_1e21_V_per_m2": -4.83, "asymmetry": 0.36}, "Te2": {"Vzz_1e21_V_per_m2": 3.7, "asymmetry": 0.7}, "Te3": {"Vzz_1e21_V_per_m2": -13.8, "asymmetry": 0.03}, "O1": {"Vzz_1e21_V_per_m2": 12.1, "asymmetry": 0.91, "isotope": "17O", "quadrupole_coupling_size_MHz": 7.47, "highest_NQR_line_MHz": 2.01}, "O2": {"Vzz_1e21_V_per_m2": 13.4, "asymmetry": 0.9, "isotope": "17O", "quadrupole_coupling_size_MHz": 8.27, "highest_NQR_line_MHz": 2.22}, "O3": {"Vzz_1e21_V_per_m2": 10.7, "asymmetry": 0.38, "isotope": "17O", "quadrupole_coupling_size_MHz": 6.59, "highest_NQR_line_MHz": 1.93}, "O4": {"Vzz_1e21_V_per_m2": 16.3, "asymmetry": 0.5, "isotope": "17O", "quadrupole_coupling_size_MHz": 10.1, "highest_NQR_line_MHz": 2.89}, "O5": {"Vzz_1e21_V_per_m2": 8.18, "asymmetry": 0.26, "isotope": "17O", "quadrupole_coupling_size_MHz": 5.06, "highest_NQR_line_MHz": 1.5}, "O6": {"Vzz_1e21_V_per_m2": 10.4, "asymmetry": 0.21, "isotope": "17O", "quadrupole_coupling_size_MHz": 6.46, "highest_NQR_line_MHz": 1.92}}}, "structure": {"cell": {"a": 4.897, "b": 8.423, "c": 5.219, "beta": 91.99}, "sites": [["Li", "1a", 0, 0.0044, 0], ["Nb", "1d", 0.5, 0.0982, 0.5], ["Te", "1a", 0, 0.5943, 0], ["Te", "1b", 0, 0.7758, 0.5], ["Te", "1c", 0.5, 0.2855, 0], ["O", "2e", 0.2021, 0.767, 0.8271], ["O", "2e", 0.2097, 0.6142, 0.3206], ["O", "2e", 0.2339, 0.9378, 0.3818], ["O", "2e", 0.2506, 0.4468, 0.8642], ["O", "2e", 0.2836, 0.1239, 0.8209], ["O", "2e", 0.2999, 0.2648, 0.3004]], "relaxed_in": "r²SCAN", "starting_structure": "a calculated one from the Materials Project"}, "ground_state": {"method": "r²SCAN", "program": "dft", "energy_above_hull_meV_per_atom": 33, "magnetic_order": "none"}, "notes_on_the_results": {"notes": ["By Löwdin's projections, Nb's d orbitals hold 2.95 electrons, and dxy + dx²−y² − (dxz + dyz)/2 − dz² is −0.01, with z along the axis of Vzz. These counts move charge from anions to cations, so they compare only between sites with like neighbours, and to about 0.03 electron. A positive imbalance makes Vzz more positive, but uneven p orbitals, which aren't counted, often outweigh it.", "Where the asymmetry is near 1, Vzz's sign and axis say little.", "The remaining notes are on the crystal's structure and ground state.", "Another structure of this formula, one from the Materials Project in space group P1, lies 27 meV per atom below the crystal."]}, "run_times": {"this_property": ["r²SCAN single point with electric field gradients (17 atoms, 180 k-points): 6 s on 16 vCPUs (AMD EPYC).", "r²SCAN single point (17 atoms, 180 k-points): 8 s on 16 vCPUs (AMD EPYC).", "Together these used 3.7 vCPU-minutes."]}}